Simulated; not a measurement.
{"formula": "Sr2PrSbO6", "space_group": "P2_1/c", "property": "Bader charges", "method": {"name": "r²SCAN, with Bader's analysis of the density", "program": "our DFT code", "known_error": "In our tests on ten compounds of lanthanides with 4f in the core, our DFT code's charge on the lanthanide was 0.03 to 0.08 e higher than VASP's, and no other element's differed by more."}, "notes": ["A Bader charge is not an oxidation state: in a salt it's usually smaller, and in an alloy it also counts how the atoms share the space.", "Our own script averages the atoms' charges, and gives any maximum of the density on a bond between two like atoms of a non-metal or metalloid to those atoms.", "The values leave out spin–orbit coupling.", "The remaining notes are on the crystal's structure and ground state.", "Pr is calculated as trivalent, with its 4f electrons held in the core, so their moment and levels are left out. Its PAW file is pslibrary's, regenerated with an added f projector that was set by agreement with VASP.", "Pr's filled 4f level can really lie above the anions' bands, and narrow the gap greatly.", "The gap in r²SCAN is usually too narrow, unless a real 4f level lies inside it.", "The ground state's values with spin–orbit coupling are our DFT code's without it, plus the changes that VASP finds in r²SCAN, since our DFT code can't add it with our PAW files that hold 4f electrons in the core."], "caution": "The crystal's structure or ground state is in some doubt; see the notes after the results.", "structure": {"cell": {"a": 5.898, "b": 6.03, "c": 10.241, "beta": 124.74}, "sites": [["Sr", "4e", 0.2617, 0.0432, 0.7498], ["Pr", "2a", 0, 0, 0], ["Sb", "2d", 0.5, 0, 0.5], ["O", "4e", 0.1801, 0.0342, 0.2731], ["O", "4e", 0.2746, 0.6869, 0.0462], ["O", "4e", 0.3721, 0.2283, 0.0536]], "relaxed_in": "r²SCAN", "starting_structure": "a calculated one from the Open Quantum Materials Database"}, "values": {"mean_charges_e": {"Sr": 1.62, "Pr": 2.19, "Sb": 3.04, "O": -1.41}, "mean_basin_volumes_Å3": {"Sr": 17.0, "Pr": 16.8, "Sb": 9.0, "O": 15.0}}, "ground_state": {"method": "r²SCAN", "program": "our DFT code", "energy_above_hull_meV_per_atom": 0, "magnetic_order_without_4f_moments": "none"}, "notes_on_the_results": {"notes": ["The remaining notes are on the crystal's structure and ground state.", "Learned potentials relaxed some other structures of this formula and put them higher, and DFT didn't calculate them, so one may still be lower."]}, "run_times": {"this_property": ["Our DFT code, r²SCAN single point with Bader charges (20 atoms, 140 k-points): 22 s on 16 vCPUs (AMD EPYC)."]}}